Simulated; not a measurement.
{"formula": "Ca2GeO4", "space_group": "I4/mmm", "property": "point defect", "of": {"defect": "Ge vacancy"}, "method": {"name": "r²SCAN supercell at one k-point, searched from several starting structures in PBEsol, corrected for its size, and set against HSE06's band edges", "program": "VASP 6.6.1, with our DFT code for the band edges and the permittivity, and pydefect 0.10.1 for the correction", "known_error": "This sort of defect wasn't checked systematically, but donors' levels deeper than 0.1 eV were 0.4 eV from measured ones on average, and anion vacancies' 0.6 eV, and localised holes were up to 0.8 eV too deep; formation energies were 0.5 eV off for Schottky and Frenkel pairs, nearly all in halides, and a like calculation of neutral oxygen vacancies was 0.8 eV off."}, "notes": ["Charges from +2 to −4 were calculated, in a supercell of 63 atoms whose images lie 9.8 Å apart. There, at one mean-value k-point, away from Γ, VASP relaxed 49 defect structures with PBEsol, and then, with r²SCAN, the best at each charge that the defect held. A relaxation stops, often at its first step in the second functional, once it is predicted to gain under 4 meV more in the first or 8 meV in the second, and that gain is counted. One that runs out of steps may have up to 50 meV left. The size correction (after Kumagai and Oba) uses a static permittivity of 12 to 25 by axis.", "The remaining notes are on the crystal's structure and ground state.", "A real form can lie above another if it is made at high pressure or temperature. DFT can also misrank two forms, as r²SCAN puts rutile above anatase, and hcp Co above bcc.", "The gap in r²SCAN is typically 20 to 30% too narrow, by our tests."], "caution": "Some of these results are doubtful; see the notes after them.", "structure": {"cell": {"a": 3.73, "c": 11.706}, "sites": [["Ca", "4e", 0, 0, 0.3543], ["Ge", "2a", 0, 0, 0], ["O", "4c", 0, 0.5, 0], ["O", "4e", 0, 0, 0.1614]], "relaxed_in": "r²SCAN", "starting_structure": "a calculated one from the Materials Project"}, "values": {"host_band_gap_eV": 5.08, "stable_charges": null, "transition_levels": [{"charges": "+2/+1", "above_valence_band_eV": 1.04, "below_conduction_band_eV": 4.04}, {"charges": "+1/0", "above_valence_band_eV": null, "below_conduction_band_eV": null}, {"charges": "0/-1", "above_valence_band_eV": null, "below_conduction_band_eV": null}, {"charges": "-1/-2", "above_valence_band_eV": null, "below_conduction_band_eV": null}, {"charges": "-2/-3", "above_valence_band_eV": null, "below_conduction_band_eV": null}, {"charges": "-3/-4", "above_valence_band_eV": 2.46, "below_conduction_band_eV": 2.62, "kind": "hole localised at the defect"}], "formation_energy_with_fermi_level_at_valence_band_top_eV": {"+2": 3.11, "+1": 4.15, "0": null, "-1": 6.49, "-2": null, "-3": 9.68, "-4": 12.14}, "formation_energy_with_fermi_level_in_mid_gap_eV": 1.97, "growth_for_these_energies": {"favours_the_defect": "most", "chemical_potentials_from_elements_at_0_K_eV": {"Ge": -4.31}, "in_equilibrium_with": ["the phases into which the crystal would decompose, in its place", "O₂ gas at 1000 K and 1 bar", "solid CaO from the Materials Project", "solid Ca₅Ge₃O₁₁ from the Materials Project"]}, "opposite_growth": {"chemical_potentials_from_elements_at_0_K_eV": {"Ge": 0.0}, "in_equilibrium_with": ["the phases into which the crystal would decompose, in its place", "elemental Ge"], "adds_to_formation_energy_eV": 4.31}, "unpaired_electrons": {"+2": 0, "+1": 1, "0": 0, "-1": 1, "-2": 0, "-3": 1, "-4": 0}, "capture_of_a_carrier": {"charge_before": -3, "captures": "electron", "zero_phonon_line_eV": 2.62, "relaxation_energy_eV": 1.04, "mean_phonon_energy_meV": 45, "huang_rhys_factor": 23.0, "classical_barrier_to_nonradiative_capture_eV": 0.6, "emission_peak_if_radiative_eV": 1.58, "emission_width_at_300_K_eV": 0.61}}, "ground_state": {"method": "r²SCAN", "program": "our DFT code", "energy_above_hull_meV_per_atom": 99, "magnetic_order": "none"}, "notes_on_the_results": {"notes": ["Aligned by the mean electrostatic potential, HSE06's valence-band top lies 0.77 eV below r²SCAN's, and its conduction-band bottom 0.31 eV above r²SCAN's, whose gap is 4.01 eV with the supercell's settings. Unless it is said below, a deep level stays put while those edges move, so its depth changes by that edge's shift.", "The charges' crossing (−1/−4) lies 1.88 eV above the valence-band top. At the level (−3/−4) the hole is localised on a single O (one with 5 Ca neighbours). Its energy is taken from the orbital that it empties, in the distorted cell with that orbital filled, since r²SCAN would spread it out, and moves with the valence-band top from r²SCAN to HSE06.", "At a charge of −4, its 6 nearest O (at first 1.87 Å away) move about 0.15 Å outwards. At a charge of −1, with one unpaired electron and 82% of the atoms' spin on two O, one O atom nearby moves 2.0 Å, and then has 1 O at 1.34 Å. At a charge of +1, with one unpaired electron and 69% of the atoms' spin on two O, one O atom nearby moves 1.5 Å, and then has 1 O at 1.41 Å, while one other O atom moves 1.4 Å, and 4 atoms have between them formed 2 O–O bonds of 1.41 Å. At a charge of +2, one O atom nearby moves 1.3 Å, and then has 1 O at 1.36 Å, while one other O atom moves 1.3 Å, and 4 atoms have between them formed 2 O–O bonds of 1.36 Å. At a charge of −3 the defect has the localised hole. 79% of its orbital is on one O, with 10% on one Ca nearby. The O's 5 bonds to Ca, of 2.10 to 2.40 Å, lengthen by between 0.05 and 0.20 Å.", "At a charge of −2 it or the atoms near it can rearrange, but the best such structure that was found misses being stable by 0.16 eV where it comes nearest: one O atom nearby moves 1.2 Å, and then has 1 O at 1.49 Å.", "These energies put the crystal 66 meV per atom above its competing phases of other formulas, so it is taken as level with them, which narrows the chemical potentials' range or fixes them.", "At a charge of −3 the defect can capture an electron from the conduction-band bottom, which frees 2.62 eV. The atoms then move, by 2.9 amu^½ Å in mass-weighted distance, and give 1.04 eV to phonons, so the emission peaks at 1.58 eV. Of that relaxation, 0.34 eV is the correction for the cell's size, mostly for the ions' polarisation beyond it. The motion and its forces are only those within the cell. By the forces that set off that motion, the phonons' mean energy is 45 meV, and so the Huang–Rhys factor is 23. That makes the band 0.51 eV wide at half its height in the cold, and 0.61 eV at 300 K. The two states' parabolas cross 0.60 eV up, which is the classical barrier to capture without light. Any error in HSE06's gap passes into these energies. Stiff modes rule the phonons' mean energy, so the Huang–Rhys factor is a lower bound. In our tests in GaN, this method's emission peaks were 0.15 to 0.9 eV too low.", "At a charge of 0 at least one starting structure didn't settle, or rearranged the whole cell, and is left out. At a charge of −2 or above, the vacancy's holes can bond the anions around it in many ways. So further starting structures brought those anions together, or moved one towards the empty site. The most promising new structures, if any, were also relaxed in r²SCAN, and count where it finds them clearly lower. A still lower one isn't ruled out.", "The closed shell at a charge of 0 came out unstable beside a stable open one, from whose structure it wasn't started. So a lower form or spin of it may have been missed, and its energy and levels aren't settled. The closed shell at a charge of −2 came out unstable beside a stable open one, from whose structure it wasn't started. So a lower form or spin of it may have been missed, and its energy and levels aren't settled. By this method a hole also traps itself in the perfect crystal, by 0.52 eV, so no more than the rest of its depth binds it to the defect.", "These numbers aren't settled, and are only for information. The charges that came out stable are +2, +1, −1, −3 and −4. With the Fermi level at the valence-band top, the formation energy came out at 5.49 eV at a charge of 0 and 8.24 eV at −2. Counted from the valence-band top, the runs put the level (+1/−1) at 1.17 eV and the level (−1/−3) at 1.59 eV.", "O₂ is taken as no richer than at 1000 K and 1 bar, and all else is at 0 K. With the Fermi level less than 2.05 eV below the conduction-band bottom its energy is below zero, so it would form until it had pushed the Fermi level back. No growth is in equilibrium with so unstable a crystal. Its own atoms' chemical potentials are on average 0.07 eV higher than those that are used, and one element's may be many times that, which would shift the formation energies, but not the levels.", "The size correction reaches 3.0 eV, so the energy at a charge of −4 is less sure. Its structure at a charge of 0 isn't described here, and may differ by bonds that are broken or made. Only the nearest neighbours are listed, so longer bonds may be left out. HSE06 often makes so wide a gap too narrow, by a few tenths of an eV or, in the widest, by over 2 eV, so levels may lie further from one edge or both than is given, and one just inside the true gap may be missed. The edges' error also passes into the formation energies of charged states, and of those with a shallow or localised carrier.", "The remaining notes are on the crystal's structure and ground state.", "The crystal lies 99 meV per atom above another structure of this formula, a measured one (COD 2104154) in space group Pnma."]}, "run_times": {"this_property": ["Our DFT code, r²SCAN single point (7 atoms, 100 k-points): 5 s on 4 vCPUs (AMD EPYC).", "Our DFT code, HSE06 single point with band energies (7 atoms, 75 k-points, bands at 3 k-points): 16 s on 16 vCPUs (AMD EPYC).", "Our DFT code, r²SCAN single point with band energies (7 atoms, 243 k-points, bands at 4 k-points): 4 s on 4 vCPUs (AMD EPYC).", "Our DFT code, r²SCAN DFPT Γ-point phonons, permittivity and Born charges with their ground state (7 atoms, 100 k-points, further k-points of its own for the field's response): 20 s on 4 vCPUs (AMD EPYC).", "pydefect, finite-size charge corrections, 48 runs: 2 to 3 s each on 4 vCPUs (AMD EPYC), summing to 1.8 min.", "Its runs, timed or not, include those on the perfect crystal, and any on an element, but not those behind its hull of competing phases."]}}